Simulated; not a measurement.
{"formula": "Y2Ni4Ge3Si", "space_group": "P-4m2", "property": "plasma frequency and Fermi velocity", "method": {"name": "r²SCAN", "program": "The DFT code and BoltzTraP2 26.3.1", "known_error": "In our tests on 28 metals, its plasma frequencies missed the measured ones by 13% in the median and were mostly too high, most of all in the magnets Fe and FeSn, at 1.7 and 2.6 times the measured."}, "notes": ["BoltzTraP2 interpolated the bands from 845 irreducible k-points. The sums over the Fermi surface are at 300 K, without spin–orbit coupling. The plasma frequency is Drude's, unscreened. All electrons are taken to have one mean free path λ, which isn't calculated. Correlations that make electrons heavier are left out."], "values": {"plasma_frequency_eV": 4.76, "rms_fermi_velocity_1e5_m_per_s": 5.07, "resistivity_times_mean_free_path_1e-16_ohm_m2": 11.5, "lowest_plasma_frequency_eV": 3.83, "highest_plasma_frequency_eV": 5.16, "resistivity_times_mean_free_path_along_best_axis_1e-16_ohm_m2": 9.69, "resistivity_times_mean_free_path_along_worst_axis_1e-16_ohm_m2": 18.4}, "structure": {"cell": {"a": 4.009, "c": 9.614}, "sites": [["Y", "2g", 0, 0.5, 0.2516], ["Ni", "1a", 0, 0, 0], ["Ni", "1b", 0.5, 0.5, 0], ["Ni", "2g", 0, 0.5, 0.6225], ["Ge", "1c", 0.5, 0.5, 0.5], ["Ge", "2g", 0, 0.5, 0.8677], ["Si", "1d", 0, 0, 0.5]], "relaxed_in": "r²SCAN", "starting_structure": "a calculated one from the Alexandria database"}, "ground_state": {"method": "r²SCAN", "program": "dft", "energy_above_hull_meV_per_atom": 7, "magnetic_order": "none"}, "notes_on_the_results": {"notes": ["The plasma frequency is 5.16 eV in the ab plane and 3.83 along c, with a root mean square of 4.76. On their own k-mesh, these sums have 0.52 states per eV and atom at the Fermi level.", "The resistivity times λ is 9.69 × 10⁻¹⁶ Ω m² in the ab plane and 18.4 along c, with a harmonic mean of 11.5."]}, "run_times": {"this_property": ["r²SCAN single point with band energies (10 atoms, 294 k-points, bands at 60 k-points): 25 s on 4 vCPUs (AMD EPYC).", "r²SCAN single point with band energies, 6 runs (10 atoms, 294 k-points): from 12 s (bands at 135 k-points) to 28 s (bands at 845 k-points) on 16 vCPUs (AMD EPYC), summing to 2.3 min.", "BoltzTraP2, band interpolation and Boltzmann transport, 4 runs (10 atoms, 7 bands): from 5 s (60 irreducible k-points) to 8 s (845 irreducible k-points) on 4 vCPUs (Intel Xeon), summing to 26 s.", "Together these used 40 vCPU-minutes."]}}